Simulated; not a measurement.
{"formula": "Mn3FeN3", "space_group": "P6_3/mmc", "property": "magnetic ground state among collinear orders", "method": {"name": "r²SCAN", "program": "dft", "known_error": "On metals of V to Ni other than oxides and halides in our tests, it told rightly whether a magnet has a net moment or is an antiferromagnet in 82 of 96, made strong magnets' net moments 14% too large on average, and gave moments to 13 of 22 that have no magnetic order. Its competing phases and elements may have used any of our builds. Put on one zero, their energies agreed within 0.13 meV per atom in nine of ten, but about one magnetic run in fifty ended in another state."}, "notes": ["The moments are spins alone, and a site's is that within a sphere whose radius is about 0.4 of its atom's shortest bond.", "Plain r²SCAN's moments in the antiferromagnetic metals that we tested were about right where the measured ones are large, but 1 to 2 μB too high where those are about 2 μB or less. Plain r²SCAN also gives moments, small or large, to many metals that have no magnetic order.", "r²SCAN's large moments on Mn made several metals' volumes over 5% too large in our tests.", "r²SCAN puts the magnetic metals Cr, Fe and Co too low in energy beside many of their compounds, so this crystal's energy above the hull may be too high."], "caution": "Some of these results are doubtful; see the notes after them.", "values": {"magnetic_order": "antiferromagnetic", "kind_of_order_is_decided_in_this_method": true, "net_moment_μB_per_formula_unit": 0.0, "site_moments_μB": {"Mn": [3.16, -3.16], "Fe": [2.75, -2.75], "N": [0.05, -0.05]}, "list_of_orders": [{"order": "the ground state's order (spins opposed in half of the Mn–Mn pairs at 2.80 Å, half of the Fe–Mn pairs at 2.80 Å, none of the bridged Mn–Mn pairs at 3.45 Å and all of the Mn–Mn pairs at 3.93 Å)", "energy_meV_per_magnetic_atom": -271}, {"order": "spins opposed in all of the Mn–Mn pairs at 2.80 Å, 1/3 of the Fe–Mn pairs at 2.80 Å, none of the bridged Mn–Mn pairs at 3.45 Å and none of the Mn–Mn pairs at 3.93 Å", "energy_meV_per_magnetic_atom": -249}, {"order": "spins opposed in half of the Mn–Mn pairs at 2.80 Å, half of the Fe–Mn pairs at 2.80 Å, 2/3 of the bridged Mn–Mn pairs at 3.45 Å and all of the Mn–Mn pairs at 3.93 Å", "energy_meV_per_magnetic_atom": -237}, {"order": "Fe opposed to Mn (spins opposed in none of the Mn–Mn pairs at 2.80 Å, all of the Fe–Mn pairs at 2.80 Å, none of the bridged Mn–Mn pairs at 3.45 Å and none of the Mn–Mn pairs at 3.93 Å)", "energy_meV_per_magnetic_atom": -214}, {"order": "parallel spins", "energy_meV_per_magnetic_atom": 0}]}, "structure": {"cell": {"a": 6.91, "c": 3.933}, "sites": [["Mn", "6h", 0.8335, 0.667, 0.25], ["Fe", "2c", "1/3", "2/3", 0.25], ["N", "6h", 0.1751, 0.3502, 0.25]], "relaxed_in": "r²SCAN", "starting_structure": "a calculated one from the Materials Project"}, "ground_state": {"method": "r²SCAN", "program": "dft", "energy_above_hull_meV_per_atom": 90}, "notes_on_the_results": {"notes": ["By their coarse meshes of k-points, the list's energies can be several meV off.", "Spins are opposed in half of the Mn–Mn pairs at 2.80 Å and in half of the Fe–Mn pairs at 2.80 Å. The pairs that N bridges at over 140° are Mn–N–Mn at 3.93 Å (174°), all opposed.", "This is the lowest state found from 50 collinear starts. The list's distances and energies, per Mn or Fe atom, are from rougher runs with fewer k-points, on one structure close to the final one. With the two compared states relaxed and with the full k-points, this state lies 261 meV per Mn or Fe atom below parallel spins. The list leaves out further states, from −232 up.", "Parallel spins gain 12.6 meV per Mn or Fe atom by a distortion that changes the crystal's symmetry, to which an opposed order led, and the comparison allows for that.", "In its magnetic order, a distortion shifts atoms by up to 0.08 Å, which is averaged out in the structure that is given."]}}